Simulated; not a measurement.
{"formula": "MgTiRh4Zn2", "space_group": "P4/mmm", "property": "phonon spectrum", "method": {"name": "harmonic phonons by finite displacements in r²SCAN", "program": "The DFT code for the forces and phonopy 4.13 for the interpolation, with our own scripts for the force constants and sums", "known_error": "In our tests on crystals that r²SCAN makes metals without moments, the entropy at 298 K was typically 2% from the measured one and at worst 13% too low (13 crystals), the highest optical frequency at Γ, without any longitudinal shift, typically 4% and at worst 14% (14), and the zone's boundary wasn't tested."}, "notes": ["The force constants are from frozen waves at 8 distinct wavevectors, on a superlattice that is at least 12 Å across.", "The electrons are smeared by 0.15 eV, which weakens any anomaly that comes from the Fermi surface.", "The sums over the modes are given whether or not the crystal survives to each temperature, and leave out anharmonicity, thermal expansion and the electrons' part.", "The k-points can move a metal's low modes far: in our tests a denser mesh raised one by half in one metal, and made a large imaginary one real in another.", "An instability that the Fermi surface causes between the calculated wavevectors could be missed, as could a weak one to a uniform strain.", "The Debye temperature is that of a Debye spectrum with the same mean frequency, and can lie far from the usual one, which rests on the sound waves.", "The dispersion's lines are in the reciprocal axes of the conventional cell, and run from Γ up to the wave that doubles the primitive cell. A point with * is interpolated, which is least sure for the lowest branches, and can make a real mode imaginary."], "values": {"has_imaginary_modes": false, "highest_frequency_cm-1": 329, "optical_frequencies_at_gamma_cm-1": [102, 102, 138, 138, 160, 170, 181, 181, 187, 187, 187, 188, 199, 199, 207, 229, 229, 264, 321, 325, 325], "frequencies_at_zone_boundary_cm-1": {"X": [77, 84, 108, 111, 127, 128, 135, 143, 156, 160, 174, 174, 187, 193, 203, 205, 209, 216, 224, 232, 250, 319, 321, 323], "Z": [84, 84, 88, 88, 108, 142, 142, 144, 144, 146, 167, 184, 190, 190, 193, 194, 201, 201, 238, 238, 273, 318, 324, 324], "M": [96, 103, 103, 106, 126, 139, 144, 144, 152, 169, 169, 169, 175, 185, 188, 197, 197, 207, 232, 269, 269, 326, 326, 329], "R": [108, 110, 113, 120, 122, 123, 131, 133, 146, 155, 157, 168, 196, 198, 200, 206, 217, 218, 225, 226, 236, 315, 320, 320], "A": [115, 120, 127, 127, 128, 131, 135, 135, 138, 140, 156, 162, 183, 183, 189, 189, 211, 228, 231, 264, 264, 319, 319, 326]}, "dispersion_cm-1": {"(ζ, 0, 0)": {"ζ = 0": [0, 0, 0, 102, 102, 138, 138, 160, 170, 181, 181, 187, 187, 187, 188, 199, 199, 207, 229, 229, 264, 321, 325, 325], "ζ = 1/8*": [24, 32, 55, 101, 113, 134, 140, 158, 166, 173, 178, 179, 182, 186, 199, 202, 203, 211, 228, 233, 259, 321, 324, 324], "ζ = 1/4*": [47, 62, 98, 104, 127, 133, 145, 151, 152, 160, 162, 181, 183, 185, 200, 207, 214, 221, 224, 237, 248, 321, 322, 323], "ζ = 3/8*": [65, 89, 92, 121, 129, 136, 141, 147, 149, 151, 164, 177, 187, 189, 202, 207, 212, 219, 228, 236, 245, 320, 321, 322], "ζ = 1/2": [77, 84, 108, 111, 127, 128, 135, 143, 156, 160, 174, 174, 187, 193, 203, 205, 209, 216, 224, 232, 250, 319, 321, 323]}, "(ζ, ζ, 0)": {"ζ = 0": [0, 0, 0, 102, 102, 138, 138, 160, 170, 181, 181, 187, 187, 187, 188, 199, 199, 207, 229, 229, 264, 321, 325, 325], "ζ = 1/8*": [45, 45, 70, 110, 114, 135, 137, 157, 159, 170, 170, 177, 185, 185, 199, 201, 211, 214, 230, 234, 255, 321, 323, 324], "ζ = 1/4": [88, 89, 126, 128, 129, 130, 136, 138, 142, 142, 152, 177, 185, 185, 191, 203, 216, 230, 237, 243, 245, 322, 322, 323], "ζ = 3/8*": [108, 111, 112, 117, 121, 127, 137, 140, 147, 161, 166, 171, 176, 181, 182, 202, 210, 217, 231, 261, 263, 324, 324, 327], "ζ = 1/2": [96, 103, 103, 106, 126, 139, 144, 144, 152, 169, 169, 169, 175, 185, 188, 197, 197, 207, 232, 269, 269, 326, 326, 329]}, "(0, 0, ζ)": {"ζ = 0": [0, 0, 0, 102, 102, 138, 138, 160, 170, 181, 181, 187, 187, 187, 188, 199, 199, 207, 229, 229, 264, 321, 325, 325], "ζ = 1/8*": [22, 22, 34, 105, 105, 133, 133, 160, 171, 182, 182, 183, 183, 184, 188, 200, 200, 206, 231, 231, 265, 321, 325, 325], "ζ = 1/4*": [44, 44, 67, 113, 113, 123, 123, 163, 168, 171, 171, 182, 186, 186, 186, 201, 201, 204, 234, 234, 268, 320, 324, 324], "ζ = 3/8*": [65, 65, 94, 104, 104, 129, 129, 156, 158, 158, 166, 185, 187, 189, 189, 199, 201, 201, 237, 237, 271, 318, 324, 324], "ζ = 1/2": [84, 84, 88, 88, 108, 142, 142, 144, 144, 146, 167, 184, 190, 190, 193, 194, 201, 201, 238, 238, 273, 318, 324, 324]}}, "density_of_states": {"bin_width_cm-1": 20, "percent_of_modes": [0, 0, 1, 2, 4, 9, 13, 13, 9, 12, 11, 9, 4, 1, 0, 3, 10]}, "mean_frequency_cm-1": 186, "mean_frequency_by_element_cm-1": {"Mg": 300, "Ti": 207, "Rh": 155, "Zn": 180}, "debye_temperature_of_the_mean_frequency_K": 356, "widest_gap_cm-1": 42, "branch_groups": [{"branches": 21, "range_cm-1": [0, 273], "kinetic_energy_percent": {"Rh": 56, "Zn": 28, "Ti": 14}}, {"branches": 3, "range_cm-1": [315, 329], "kinetic_energy_percent": {"Mg": 87, "Rh": 11}}], "zero_point_energy_meV_per_atom": 34.5, "vibrational_free_energy_meV_per_atom": {"50 K": 34, "100 K": 32, "200 K": 15, "298 K": -11, "600 K": -135, "1000 K": -359}, "vibrational_entropy_J_per_K_mol_atoms": {"50 K": 2.0, "100 K": 8.8, "200 K": 21.5, "298 K": 30.4, "600 K": 47.2, "1000 K": 59.8}, "isochoric_heat_capacity_J_per_K_mol_atoms": {"50 K": 5.4, "100 K": 14.5, "200 K": 21.3, "298 K": 23.2, "600 K": 24.5, "1000 K": 24.8}, "isochoric_specific_heat_at_298_K_J_per_g_K": 0.302, "mean_on_site_force_constant_N_per_m": {"Mg": 134, "Ti": 127, "Rh": 161, "Zn": 133}, "rms_displacement_along_one_axis_at_298_K_Å": {"Mg": 0.076, "Ti": 0.073, "Rh": 0.067, "Zn": 0.073}, "rms_displacement_along_one_axis_at_0_K_Å": {"Mg": 0.051, "Ti": 0.043, "Rh": 0.035, "Zn": 0.04}, "rms_displacement_by_axis_at_298_K_Å": {"Mg": {"c": 0.075, "perpendicular to c": 0.076}, "Ti": {"c": 0.073, "perpendicular to c": 0.072}, "Rh": {"c": 0.067, "perpendicular to c": 0.067}, "Zn": {"c": 0.073, "perpendicular to c": 0.072}}}, "structure": {"cell": {"a": 4.27, "c": 6.078}, "sites": [["Mg", "1a", 0, 0, 0], ["Ti", "1d", 0.5, 0.5, 0.5], ["Rh", "4i", 0, 0.5, 0.2546], ["Zn", "1b", 0, 0, 0.5], ["Zn", "1c", 0.5, 0.5, 0]], "relaxed_in": "r²SCAN", "starting_structure": "a calculated one from the Open Quantum Materials Database"}, "ground_state": {"method": "r²SCAN", "program": "dft", "energy_above_hull_meV_per_atom": 0, "magnetic_order": "none"}, "notes_on_the_results": {"notes": ["The zone's boundary is listed only where a wave doubles the cell. The softest mode there has 64% of its kinetic energy on Rh, 22% on Zn and 13% on Ti, and moves the atoms mostly perpendicular to c."]}, "run_times": {"this_property": ["r²SCAN single point (8 atoms, 768 k-points): 38 s on 4 vCPUs (Intel Xeon).", "r²SCAN single point, 34 runs: from 29 s (8 atoms, 768 k-points) to 3.5 min (32 atoms, 192 k-points) on 16 vCPUs (Intel Xeon), summing to 53 min.", "phonopy, phonon spectrum and thermal properties from given force constants (8 atoms): 2 s on 4 vCPUs (AMD EPYC).", "phonopy, phonon density of states from given force constants (8 atoms): 2 s on 4 vCPUs (AMD EPYC).", "phonopy, phonon dispersion from given force constants (8 atoms): 2 s on 4 vCPUs (AMD EPYC).", "Together these used 14 vCPU-hours."]}}